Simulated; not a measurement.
{"series": "an adatom's exchange into the top layer, as the dopant changes (crystal: Ge; face: (001)-2×1; cover: none)", "what_changes": "the dopant", "about": "These values are gathered from the members' own records, and the series may have further members that aren't given here. A pair of members is compared in the methods that have both. The methods disagree on it if two put it in opposite orders, each by more than any stated margin, and it's otherwise too close to tell if one is within that margin. Signs are counted likewise. A percentage is null where the mean size is within the margin. Agreement between methods doesn't show that they're right.", "quantities": [{"quantity": "the barrier from the lowest earlier minimum on the surface to the saddle, in eV"}, {"quantity": "the largest rise on the whole way from the reactants to the products, any desorption included, in eV"}, {"quantity": "the reaction energy, in eV", "methods_and_checks": ["Plane-wave PAW DFT on slabs in the DFT code, with no zero-point terms. A learned potential proposed the structures, r²SCAN+rVV10 converged them, and any other method is a single point on those. This sort of step hasn't been checked against measurements. Where 17 of our saddles' energies from the gas were set against experiments, mostly for small molecules on silicon and metals, r²SCAN+rVV10 was off by 0.38 eV on average (70% of their mean size), and too low in 16. On the same structures the error was 0.30 eV (55%) in rev-vdW-DF2, 0.28 eV (51%) in RPBE. RPBE has no dispersion term, so can put a state that dispersion binds, as it does a large adsorbed molecule, far too high. The methods' agreement is therefore also counted without it."], "members": [{"member": "Al", "r²SCAN+rVV10": -0.14, "HSE06-D3(BJ)": -0.16, "rev-vdW-DF2": -0.14, "RPBE": -0.17}, {"member": "As", "r²SCAN+rVV10": -0.29, "HSE06-D3(BJ)": -0.28, "rev-vdW-DF2": -0.35, "RPBE": -0.36}, {"member": "B", "note": "Its own record lists a doubt. ", "r²SCAN+rVV10": -0.82, "HSE06-D3(BJ)": -0.94, "rev-vdW-DF2": -0.98, "RPBE": -1.0}, {"member": "Bi", "r²SCAN+rVV10": -0.22, "HSE06-D3(BJ)": -0.22, "rev-vdW-DF2": -0.24, "RPBE": -0.24}, {"member": "C", "r²SCAN+rVV10": -0.79, "HSE06-D3(BJ)": -0.83, "rev-vdW-DF2": -0.86, "RPBE": -0.97}, {"member": "Ga", "r²SCAN+rVV10": 0.03, "HSE06-D3(BJ)": 0.07, "rev-vdW-DF2": 0.08, "RPBE": 0.11}, {"member": "In", "note": "Its own record lists a doubt. ", "r²SCAN+rVV10": 0.18, "HSE06-D3(BJ)": 0.29, "rev-vdW-DF2": 0.34, "RPBE": 0.46}, {"member": "N", "note": "Its own record lists a doubt. In rev-vdW-DF2 another of its products lies lower. ", "r²SCAN+rVV10": -0.04, "HSE06-D3(BJ)": 0.07, "rev-vdW-DF2": -0.11, "RPBE": -0.14}, {"member": "P", "r²SCAN+rVV10": -0.26, "HSE06-D3(BJ)": -0.25, "rev-vdW-DF2": -0.33, "RPBE": -0.35}, {"member": "Pb", "r²SCAN+rVV10": 0.23, "HSE06-D3(BJ)": 0.23, "rev-vdW-DF2": 0.21, "RPBE": 0.24}, {"member": "S", "r²SCAN+rVV10": 0.07, "HSE06-D3(BJ)": 0.12, "rev-vdW-DF2": -0.24, "RPBE": -0.16}, {"member": "Sb", "r²SCAN+rVV10": -0.26, "HSE06-D3(BJ)": -0.27, "rev-vdW-DF2": -0.31, "RPBE": -0.31}, {"member": "Se", "note": "Its own record lists a doubt. ", "r²SCAN+rVV10": 0.0, "HSE06-D3(BJ)": 0.02, "rev-vdW-DF2": -0.27, "RPBE": -0.17}, {"member": "Si", "note": "Its own record lists a doubt. ", "r²SCAN+rVV10": -0.28, "HSE06-D3(BJ)": -0.28, "rev-vdW-DF2": -0.29, "RPBE": -0.32}, {"member": "Sn", "note": "Its own record lists a doubt. ", "r²SCAN+rVV10": 0.11, "HSE06-D3(BJ)": 0.11, "rev-vdW-DF2": 0.12, "RPBE": 0.14}, {"member": "Te", "r²SCAN+rVV10": -0.09, "HSE06-D3(BJ)": -0.12, "rev-vdW-DF2": -0.31, "RPBE": -0.17}], "agreement": {"margin": 0.03, "all methods but RPBE": {"on_each_member's_sign": {"agree": 12, "disagree": 2, "too_close_to_tell": 2}, "on_each_pair's_order": {"agree": 93, "disagree": 8, "too_close_to_tell": 19}}, "all methods": {"on_each_member's_sign": {"agree": 12, "disagree": 2, "too_close_to_tell": 2}, "on_each_pair's_order": {"agree": 89, "disagree": 8, "too_close_to_tell": 23}}, "HSE06-D3(BJ) against r²SCAN+rVV10": {"on_each_member's_sign": {"agree": 13, "disagree": 1, "too_close_to_tell": 2}, "on_each_pair's_order": {"agree": 107, "disagree": 2, "too_close_to_tell": 11}, "mean_difference": 0.00813, "mean_absolute_difference_as_percent_of_the_mean_size": 15.0, "mean_absolute_difference_in_changes_between_members_as_percent_of_their_mean_size": 17.9}, "rev-vdW-DF2 against r²SCAN+rVV10": {"on_each_member's_sign": {"agree": 13, "disagree": 1, "too_close_to_tell": 2}, "on_each_pair's_order": {"agree": 96, "disagree": 8, "too_close_to_tell": 16}, "mean_difference": -0.0694, "mean_absolute_difference_as_percent_of_the_mean_size": 40.7, "mean_absolute_difference_in_changes_between_members_as_percent_of_their_mean_size": 40.2}, "RPBE against r²SCAN+rVV10": {"on_each_member's_sign": {"agree": 13, "disagree": 1, "too_close_to_tell": 2}, "on_each_pair's_order": {"agree": 99, "disagree": 2, "too_close_to_tell": 19}, "mean_difference": -0.0525, "mean_absolute_difference_as_percent_of_the_mean_size": 43.0, "mean_absolute_difference_in_changes_between_members_as_percent_of_their_mean_size": 40.1}}}]}